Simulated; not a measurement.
{"formula": "BaBiO3", "space_group": "P2_1/c", "property": "point defect", "of": {"defect": "Ba vacancy"}, "method": {"name": "HSE06 supercell at one k-point, with the atoms held where r²SCAN left them after a search in PBEsol, and corrected for its size", "program": "VASP 6.6.1, with our DFT code for the band gap and the permittivities, and pydefect 0.10.1 for the correction", "known_error": "This sort of defect wasn't checked systematically, but donors' levels deeper than 0.1 eV were 0.3 eV from measured ones on average, and anion vacancies' 0.5 eV."}, "notes": ["Charges from +2 to −2 were calculated, in a supercell of 80 atoms whose images lie 12.3 Å apart. There, at one mean-value k-point, away from Γ, VASP relaxed 13 defect structures with PBEsol, and then, with r²SCAN, the best at each charge that the defect held. A relaxation stops, often at its first step in the second functional, once it is predicted to gain under 4 meV more in the first or 8 meV in the second, and that gain is counted. One that runs out of steps may have up to 50 meV left. The size correction (after Kumagai and Oba) uses a static permittivity of 31 to 39 by axis."], "caution": "Some of these results are doubtful; see the notes after them.", "values": {"host_band_gap_eV": 0.7, "stable_charges": null, "transition_levels": [{"charges": "0/-2", "above_valence_band_eV": null, "below_conduction_band_eV": null}]}, "structure": {"cell": {"a": 6.2, "b": 6.154, "c": 10.645, "beta": 125.31}, "sites": [["Ba", "4e", 0.243, 0.0103, 0.7491], ["Bi", "2a", 0, 0, 0], ["Bi", "2d", 0.5, 0, 0.5], ["O", "4e", 0.1871, 0.2455, 0.461], ["O", "4e", 0.2127, 0.7295, 0.4616], ["O", "4e", 0.3103, 0.0071, 0.2395]], "relaxed_in": "r²SCAN", "starting_structure": "a measured one from the Crystallography Open Database"}, "ground_state": {"method": "r²SCAN", "program": "our DFT code", "energy_above_hull_meV_per_atom": 0, "magnetic_order": "none"}, "notes_on_the_results": {"notes": ["VASP then ran HSE06 on three of the defect's structures and on the perfect cell, with the atoms held. Those are the states that were stable in r²SCAN or might become so, and the hybrid hasn't tested any other charge. The valence-band top is the perfect cell's highest level, moved by r²SCAN's step from its k-point to the true top, and the gap of 0.7 eV is HSE06's by our DFT code. These values leave out spin–orbit coupling, which narrows the ground state's gap by 0.08 eV.", "A charge of +2 isn't counted, since its last carriers may belong to the host, and stay near the defect only in so small a cell. But it may be a real state of the defect.", "As the Fermi level rises through the gap, the defect's charge seems to go from +2 to 0, then −2. (+2/0) isn't settled, and came out 0.16 eV above the valence-band top and 0.54 eV below the conduction-band bottom. It takes more than one electron at once (negative U), and there the charge +1 lies at most 0.16 eV higher (as 0 with a free hole). (0/−2) isn't settled: at a charge of −1, its hole might trap itself in so polar a crystal, and no distortion that would trap it was calculated. Whatever that state's energy, the charges 0 and −2 cross 0.22 eV above the valence-band top and 0.48 eV below the conduction-band bottom. The charge of 0 may not be stable at all, since the state at a charge of −1 may lie lower.", "Counting from the valence-band top, the study from r²SCAN's energies, in the same gap, has (0/−2) unsettled at 0.15 eV. Not all of that study's levels are settled.", "At a charge of 0, its 9 nearest O (at first 2.70 to 3.27 Å away) move by 0.1 to 0.4 Å outwards. At a charge of −2, its 9 nearest O (at first 2.70 to 3.27 Å away) move about 0.2 Å outwards. At a charge of +2, its 9 nearest O (at first 2.70 to 3.27 Å away) move by 0.1 to 0.4 Å outwards.", "At a charge of +2 and 0 at least one starting structure didn't settle, or rearranged the whole cell, and is left out. That near the valence-band top, and at so high a charge, (+2/0) may not lie in the gap at all, given the error of the correction for the cell's size.", "The study in r²SCAN has these doubts, which the hybrid hasn't tested. Two or more of the vacancy's holes can bond the anions around it in many ways, and the search began from few of those. In our tests on cations' vacancies a wider one lowered some states by over 1 eV, and changed the stable charges of 25 of 38, mostly by adding a positive one low in the gap. So at the charges that hold that many holes the energy may be too high, and a stable charge or a level may be missing or wrong.", "The remaining notes are on the crystal's structure and ground state.", "In r²SCAN, a gap as narrow as this crystal's is often half the real one, or less."]}, "run_times": {"this_property": ["Our DFT code, r²SCAN single point (20 atoms, 36 k-points): 12 s on 4 vCPUs (AMD EPYC).", "Our DFT code, r²SCAN single point (20 atoms, 108 k-points): 12 s on 16 vCPUs (AMD EPYC).", "Our DFT code, HSE06 single point with band energies (20 atoms, 48 k-points, bands at 7 k-points): 5.0 min on 16 vCPUs (AMD EPYC).", "Our DFT code, r²SCAN single point with band energies (20 atoms, 75 k-points, bands at 4 k-points): 9 s on 16 vCPUs (AMD EPYC).", "Our DFT code, r²SCAN DFPT Γ-point phonons, permittivity and Born charges with their ground state (20 atoms, 72 k-points, 384-point k-mesh for the density and further k-points of its own for the field's response): 4.7 min on 16 vCPUs (AMD EPYC).", "pydefect, finite-size charge corrections, 14 runs: 2 to 3 s each on 4 vCPUs (Intel Xeon), summing to 29 s.", "Its runs, timed or not, include those on the perfect crystal, and the semilocal search for the defect's structures."]}}